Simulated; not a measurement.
{"formula": "Ca2AgAl", "space_group": "P2_1/m", "property": "Bader charges", "method": {"name": "r²SCAN, with Bader's analysis of the density", "program": "our DFT code", "known_error": "In our tests on over 100 crystals, our DFT code's and VASP's mean charges of an element differed by 0.01 e in the median, and by about 0.3 e at most, in perchlorates, where our DFT code's match a calculation with all the electrons."}, "notes": ["A Bader charge is not an oxidation state: in a salt it's usually smaller, and in an alloy it also counts how the atoms share the space.", "Our own script averages the atoms' charges, and gives any maximum of the density on a bond between two like atoms of a non-metal or metalloid to those atoms.", "Electrons between the atoms, as in an electride, count as an atom's unless the density has a maximum there."], "values": {"mean_charges_e": {"Ca": 1.34, "Ag": -1.84, "Al": -0.83}, "mean_basin_volumes_Å3": {"Ca": 16.9, "Ag": 40.9, "Al": 37.0}}, "structure": {"cell": {"a": 6.013, "b": 4.425, "c": 8.8, "beta": 107.61}, "sites": [["Ca", "2e", 0.2125, 0.25, 0.4257], ["Ca", "2e", 0.7185, 0.25, 0.9308], ["Ag", "2e", 0.1608, 0.25, 0.7812], ["Al", "2e", 0.651, 0.25, 0.2828]], "relaxed_in": "r²SCAN", "starting_structure": "a calculated one from the Alexandria database"}, "ground_state": {"method": "r²SCAN", "program": "our DFT code", "energy_above_hull_meV_per_atom": 60, "magnetic_order": "none"}, "run_times": {"this_property": ["Our DFT code, r²SCAN single point with Bader charges (8 atoms, 420 k-points): 10 s on 16 vCPUs (AMD EPYC)."]}}